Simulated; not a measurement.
{"material": "amorphous Si₆₈P₂₀K₁₂ oxide", "family": "silicate glasses and oxynitrides", "design": {"base": "Si", "second": "P", "second_percent": 20, "third": "K", "third_percent": 12, "fourth": null, "fourth_percent": 0, "nitrogen": 0}, "nominal_atomic_percent": {"K": 4.11, "O": 65.75, "P": 6.85, "Si": 23.29}, "method": "The learned potential PET-MAD-S 1.6 cooled 6 melts of about 100 atoms (starting temperature 3800 to 4500 K) at 83 to 98 K/ps, with its pressure corrected to DFT's, to 45% of their starting temperature, and then to 300 K in a few ps. r²SCAN+rVV10 then relaxed each glass's atoms and volume at 0 K. Springs kept the hot anions from pairing. So fast a quench leaves more disorder than a real glass has, and the composition may really crystallise or unmix. VASP then calculated the cells in r²SCAN+rVV10 at one k-point, without spin. A learned potential proposes how the ions follow a strain or a field, and directions in which it slides are pinned. That can leave one cell's modulus a fifth too high. The moduli are Voigt's averages, an upper bound. Neighbours are counted within 1.32 times the cation's usual distance to its three nearest anions, and their means are over the cations. The mean bond length averages each kind of bond's median. The formation energy is from the elements' crystals and molecules, with no correction. The electrons' responses are plain r²SCAN's. The spectrum is of independent electrons on a finer mesh, with the empty bands raised by HSE06's shift. Tauc's line is fitted where α is 30,000 to 200,000 per cm, and no gap is given where it ends well below the cells' lowest transitions. The index is at 633 nm, from ε∞ in a finite field, with that spectrum's dispersion.", "check_against_measurements": {"summary": "Against measurements on dense films and bulk glasses of oxides and oxynitrides, this method's mean error, and its root-mean-square error in a change, were: density 1% low and 5% (45 cases); Young's modulus 18% low and 21% (29 cases); index 1% high and 3% (34 cases); dielectric constant κ 3% low and 37% (76 cases); Tauc gap 13% low and 23% (31 cases, and 1 with no value). Over amorphous materials of all sorts, they were 1% high and 2% for 50 bond lengths, and 1% high and 13% for 53 coordination numbers. No formation energy or thermal conductivity was compared.", "properties": {"density": {"bar": "met", "least_change_taken_as_resolved": "12%"}, "Young's modulus": {"bar": "missed, with an error in a change of 21% (23% among films), against a bar of 11% and 64% for predicting no change", "least_change_taken_as_resolved": "26%"}, "refractive index": {"bar": "missed, with an error in a change of 4.1% among films, against a bar of 3.5% and 19% for predicting no change", "least_change_taken_as_resolved": "7%"}, "dielectric constant κ": {"bar": "missed, with an error in a change of 37% (45% among films), against a bar of 15% and 90% for predicting no change", "least_change_taken_as_resolved": "57%"}, "Tauc gap": {"bar": "missed, with an error in a change of 23%, against a bar of 9% and 39% for predicting no change", "least_change_taken_as_resolved": "26%"}, "mean bond length": {"bar": "missed, with an error in a change of 2.7% among films, against a bar of 2% and 22% for predicting no change", "least_change_taken_as_resolved": "4%"}, "mean coordination number": {"bar": "missed, with an error in a change of 13% (15% among films), against a bar of 10% and 69% for predicting no change", "least_change_taken_as_resolved": "17%"}}}, "density_g_per_cm3": {"mean": 2.316, "standard_error": 0.022, "cells": 6}, "youngs_modulus_gpa": {"mean": 46.782, "standard_error": 2.504, "cells": 6}, "refractive_index": {"mean": 1.478, "standard_error": 0.004, "cells": 4}, "static_dielectric_constant": {"mean": 4.558, "standard_error": 0.105, "cells": 4}, "tauc_gap_ev": {"mean": 7.288, "standard_error": 0.045, "cells": 4}, "mean_coordination": {"mean": 4.383, "standard_error": 0.056, "cells": 6}, "mean_bond_length_angstrom": {"mean": 1.86, "standard_error": 0.031, "cells": 6}, "formation_energy_ev_per_atom": {"mean": -2.783, "standard_error": 0.006, "cells": 6}, "neighbours": {"K": {"O": {"number": 7.04, "median_distance_angstrom": 2.91}}, "O": {"K": {"number": 0.446, "median_distance_angstrom": 2.91}, "P": {"number": 0.415, "median_distance_angstrom": 1.556}, "Si": {"number": 1.425, "median_distance_angstrom": 1.621}}, "P": {"O": {"number": 4.0, "median_distance_angstrom": 1.556}}, "Si": {"O": {"number": 4.021, "median_distance_angstrom": 1.621}}}, "spectrum": {"note": "Near and below the gap it includes the defect states that so fast a quench leaves.", "photon_energy_ev": [6.3, 6.8, 7.3, 7.8, 8.3, 8.8, 9.3, 9.8, 10.3], "epsilon_2": [0.01, 0.024, 0.046, 0.092, 0.161, 0.252, 0.468, 0.773, 1.181]}, "notes_on_the_results": {"remarks": ["HSE06's highest filled and lowest empty levels at Γ, which may be a defect's, lie 5.57, 5.77, 5.70, 5.72 eV apart in the cells. It puts the six levels on each side of the gap 1.07 eV further apart, on average, than r²SCAN does.", "Tauc's line is fitted to the cells' mean r²SCAN spectrum of independent electrons, raised by that much, where α is 30,000 to 200,000 cm⁻¹. α first reaches 10,000 cm⁻¹ at 7.30 eV and 100,000 cm⁻¹ at 9.15 eV.", "The cells' own indices are 1.482, 1.485, 1.467, 1.479, and those cells' mean density is 2.321 g/cm³."]}, "run_times": ["melt and quench on the learned potential PET-MAD-S 1.6 (with VASP's single points, to correct its pressure), 6 runs (98 to 101 atoms): 6,813 to 8,346 s each on 4 vCPUs (AMD EPYC).", "r²SCAN+rVV10 relaxation in VASP, 6 runs (98 to 101 atoms): 512 to 1,119 s each on 16 vCPUs (AMD EPYC, Intel Xeon).", "r²SCAN response to a field in VASP, 4 runs (99 to 101 atoms): 1,194 to 1,606 s each on 16 vCPUs (AMD EPYC).", "r²SCAN response to a field in VASP (again, by damped steps, as the Born charges had missed their sum rule), 2 runs (101 atoms): 2,763 to 2,822 s each on 16 vCPUs (AMD EPYC).", "r²SCAN+rVV10 force constants in VASP, 4 runs (99 to 101 atoms): 405 to 553 s each on 16 vCPUs (AMD EPYC, Intel Xeon).", "r²SCAN+rVV10 elastic constants in VASP, 6 runs (98 to 101 atoms): 790 to 1,320 s each on 16 vCPUs (AMD EPYC, Intel Xeon).", "HSE06 levels in VASP, 4 runs (99 to 101 atoms): 185 to 266 s each on 16 vCPUs (AMD EPYC, Intel Xeon).", "r²SCAN optical spectrum in VASP, 4 runs (99 to 101 atoms): 364 to 805 s each on 16 vCPUs (AMD EPYC, Intel Xeon)."]}